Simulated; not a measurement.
{"formula": "Ag2CuP4O12", "space_group": "C2/c", "property": "relaxed structure and formation energy", "method": {"name": "r²SCAN+U (U = 3 eV on Cu)", "program": "dft", "known_error": "On oxides, oxysalts and halides of mono- and divalent Cu in our tests, each left out of the fit of its elements' energies, it missed measured formation enthalpies by 0.02 eV per atom on average. Its competing phases and elements may have used any of our builds. Put on one zero, their energies agreed within 0.13 meV per atom in nine of ten, but about one magnetic run in fifty ended in another state."}, "notes": ["The hull is built from a list of measured and predicted phases of these elements, in the same method. Most of those were relaxed by a learned potential and then loosely by DFT, which in a few left the potential's cell as it was.", "The energies of the metals with a U, and of O₂, F₂ and Cl₂, each have a shift that is fitted to measured formation enthalpies.", "A label such as P1 counts that element's sites, in the structure's order.", "The formation energy is relative to fcc Ag, Cu's fitted energy, black P (measured enthalpies usually start from red P or else from white P, which lies higher) and O₂'s fitted energy.", "Our list of phases has no other structure of this formula, so none was compared.", "The relaxed crystal is itself among the listed phases, one from the Materials Project.", "In our tests on ten oxides and oxychlorides of divalent Cu, the gap in r²SCAN with a U missed measured ones by 0.4 eV on average, and was from 1.0 too narrow to 0.4 too wide.", "r²SCAN+U can choose the wrong magnetic order, or give one to a crystal that really has none.", "Where Cu is beyond divalent, the gap and the moments can be false: r²SCAN with a U gave both to LaCuO₃, whose films are paramagnetic metals (Wang et al., arXiv:2504.07369, 2025)."], "caution": "Some of these results are doubtful; see the notes after them.", "structure": {"cell": {"a": 9.57, "b": 13.157, "c": 7.773, "beta": 95.61}, "sites": [["Ag", "8f", 0.1656, 0.1557, 0.1788], ["Cu", "4e", 0, 0.6387, 0.25], ["P", "8f", 0.1061, 0.1484, 0.6264], ["P", "8f", 0.1324, 0.4251, 0.1692], ["O", "4e", 0, 0.3762, 0.25], ["O", "4e", 0, 0.9017, 0.25], ["O", "8f", 0.0586, 0.1237, 0.4437], ["O", "8f", 0.1118, 0.4629, 0.6442], ["O", "8f", 0.1299, 0.2579, 0.6772], ["O", "8f", 0.1624, 0.3604, 0.0208], ["O", "8f", 0.2463, 0.0861, 0.6743]], "relaxed_in": "r²SCAN+U (U = 3 eV on Cu)", "before_relaxation": {"source": "a calculated one from the Materials Project", "space_group": "C2/c", "cell": {"a": 9.61, "b": 13.574, "c": 7.966, "beta": 95.55}, "sites": [["Ag", "8f", 0.1698, 0.1445, 0.1898], ["Cu", "4e", 0, 0.6364, 0.25], ["P", "8f", 0.1052, 0.1553, 0.628], ["P", "8f", 0.1362, 0.4258, 0.1761], ["O", "4e", 0, 0.379, 0.25], ["O", "4e", 0, 0.8956, 0.25], ["O", "8f", 0.0535, 0.1352, 0.4481], ["O", "8f", 0.1202, 0.4635, 0.659], ["O", "8f", 0.132, 0.2613, 0.6834], ["O", "8f", 0.168, 0.3666, 0.0268], ["O", "8f", 0.2447, 0.0915, 0.667]]}}, "values": {"formation_energy_eV_per_atom": -1.931, "energy_above_hull_meV_per_atom": 0, "band_gap_eV": 1.46, "gap_is_direct": true, "least_direct_gap_eV": 1.46, "density_g_per_cm3": 4.06, "volume_Å3_per_atom": 12.82, "magnetic_order": "ferromagnetic", "kind_of_order_is_decided_in_this_method": false, "net_moment_μB_per_formula_unit": 1.0, "dimensions_of_bonding": 3, "is_polar": false, "nearest_neighbours_Å": {"P–O": 1.48, "Cu–O": 1.94, "Ag–O": 2.3}, "neighbours": {"Ag": "6 O (4 at 2.30 to 2.44 and 2 at 2.88 to 2.96 Å) [1 more O at 3.28 Å]", "Cu": "6 O (2 at 1.94, 2 at 1.96 and 2 at 2.49 Å) [CuO₆ octahedron, uneven bonds, angles 83 to 96°]", "P1 and P2": "4 O at 1.48 to 1.61 Å", "O1, O2 and O7": "2 P at 1.58 to 1.61 Å (132 to 139° apart)", "O3": "1 P at 1.48 Å and 2 Ag at 2.30 and 2.43 Å", "O4": "1 P at 1.50 Å, 1 Cu at 1.94 Å (P–O–Cu 134°) and 1 Ag at 2.88 Å", "O5": "1 P at 1.51 Å, 1 Cu at 1.96 Å (P–O–Cu 131°) and 1 Ag at 2.44 Å", "O6": "1 P at 1.48 Å, 2 Ag at 2.38 and 2.96 Å and 1 Cu at 2.49 Å"}, "shortest_distances_of_other_pairs_Å": {"Ag–Cu": 3.2, "Ag–Ag": 3.46}, "lowest_mixture_of_other_formulas": [{"formula": "AgPO3", "space_group": "P2_1/c", "share_of_atoms": 0.526, "formation_energy_eV_per_atom": -1.797, "structure_is_from": "the Materials Project"}, {"formula": "CuP2O6", "space_group": "C2/c", "share_of_atoms": 0.474, "formation_energy_eV_per_atom": -2.081, "structure_is_from": "the Materials Project"}], "energy_above_that_mixture_meV_per_atom": 0}, "notes_on_the_results": {"notes": ["DFT reaches this structure both by itself and after a learned potential has taken the relaxation's first steps. No distortion of lower symmetry was looked for, except any that an order of spins or orbitals brings, so the crystal may be unstable against one.", "The lowest orders that were compared lie within 1 meV per magnetic atom of each other, so in this method the crystal would order only below about 10 K, if at all, unless other pairs of spins couple more strongly.", "Through its 6 O, Ag shares a face with 1 Cu, edges with 2 Ag, and corners with 1 Cu and 6 P. Through its 6 O, Cu shares faces with 2 Ag, and corners with 2 Ag and 6 P. Through its 4 O, P1 shares corners with 3 Ag, 1 Cu and 2 P (P–O–P 132 to 139°). Through its 4 O, P2 shares corners with 3 Ag, 2 Cu and 2 P (P–O–P 133 to 139°).", "The magnetic order is undecided, since the lowest states are too close to rank with confidence.", "Occupations of the d shells' natural orbitals, out of 1 for each spin, with U = 3 eV on Cu: Cu, majority 1.00 × 3, 0.99 × 2 and minority 1.00 × 3, 0.99, 0.25.", "The electrons with a U may settle in several states, and this is the lowest that a search found in this cell.", "The band gap is direct, at a point near k = (0.13, 0.04, −0.4). Both edges of the gap belong to the minority spin. The conduction bands are as low at Γ, to within 0.01 eV. Here k is in the reciprocal axes of the conventional cell."]}, "run_times": {"relaxation_and_ground_state": ["The learned potential PET-MAD, first guess at the structure, which DFT may not use (38 atoms): 15 s on 4 vCPUs (Intel Xeon).", "r²SCAN+U single point, 19 runs (spin-polarised): from 13 s (38 atoms, 24 k-points, light settings) to 73 s (38 atoms, 80 k-points) on 16 vCPUs (AMD EPYC), summing to 8.9 min.", "r²SCAN+U single point, 3 runs (38 atoms, light settings): from 19 s (3×3×3 k-mesh) to 27 s (12 k-points, spin-polarised) on 4 vCPUs (AMD EPYC), summing to 72 s.", "r²SCAN+U search for the lowest filling of the orbitals, 3 runs (38 atoms, 8 k-points, spin-polarised, light settings): 39 s to 4.8 min each on 4 vCPUs (AMD EPYC), summing to 9.8 min.", "r²SCAN+U relaxation, 2 runs (38 atoms, spin-polarised): 39 s (3×3×3 k-mesh, 8 steps) and 43 s (18 k-points, 10 steps) on 16 vCPUs (AMD EPYC).", "r²SCAN+U single point with band energies, 3 runs (38 atoms, 80 k-points, spin-polarised): from 43 s (bands at 21 k-points) to 65 s (bands at 45 k-points) on 16 vCPUs, summing to 2.5 min.", "Together these used 4.2 vCPU-hours."]}}